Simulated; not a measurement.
{"formula": "NdZn5", "space_group": "P6/mmm", "property": "phonon spectrum", "method": {"name": "harmonic phonons by finite displacements in r²SCAN", "program": "Our DFT code for the forces and phonopy 4.13 for the interpolation, with our own scripts for the force constants and sums", "known_error": "In our tests on crystals that r²SCAN makes metals without moments, the entropy at 298 K was typically 2% from the measured one and at worst 13% too low (13 crystals), the highest optical frequency at Γ, without any longitudinal shift, typically 4% and at worst 14% (14), and the zone's boundary wasn't tested."}, "notes": ["The force constants are from frozen waves at 6 distinct wavevectors, on a superlattice that is at least 10 Å across.", "The electrons are smeared by 0.15 eV, which weakens any anomaly that comes from the Fermi surface.", "The sums over the modes are given whether or not the crystal survives to each temperature, and leave out anharmonicity, thermal expansion and the electrons' part.", "The sums also lack the part of the 4f electrons that are held in the core.", "The k-points can move a metal's low modes far: in our tests a denser mesh raised one by half in one metal, and made a large imaginary one real in another.", "An instability that the Fermi surface causes between the calculated wavevectors could be missed, as could a weak one to a uniform strain.", "The Debye temperature is that of a Debye spectrum with the same mean frequency, and can lie far from the usual one, which rests on the sound waves.", "The dispersion's lines are in the reciprocal axes of the conventional cell, and run from Γ up to the wave that doubles the primitive cell. A point with * is interpolated, which is least sure for the lowest branches, and can make a real mode imaginary.", "Our tests of these vibrations against measurement had no crystal with a partly filled 4f shell in the core.", "The remaining notes are on the crystal's structure and ground state.", "Nd is calculated as trivalent, with its 4f electrons held in the core, so their moment and levels are left out. Its PAW file is pslibrary's, regenerated with an added f projector that was set by agreement with VASP."], "caution": "The crystal's structure or ground state is in some doubt; see the notes after the results.", "structure": {"cell": {"a": 5.352, "c": 4.166}, "sites": [["Nd", "1a", 0, 0, 0], ["Zn", "2c", "1/3", "2/3", 0], ["Zn", "3g", 0.5, 0, 0.5]], "relaxed_in": "r²SCAN", "starting_structure": "a measured one from the Crystallography Open Database"}, "values": {"has_imaginary_modes": false, "highest_frequency_cm-1": 249, "optical_frequencies_at_gamma_cm-1": [87, 97, 101, 101, 140, 140, 143, 143, 149, 149, 164, 176, 176, 215, 231], "frequencies_at_zone_boundary_cm-1": {"M": [40, 78, 78, 80, 92, 95, 104, 107, 108, 131, 143, 151, 156, 166, 171, 195, 202, 217], "L": [49, 76, 82, 96, 100, 107, 110, 119, 119, 129, 132, 132, 137, 185, 192, 203, 206, 228], "A": [86, 88, 88, 88, 90, 90, 99, 99, 134, 152, 152, 154, 154, 165, 169, 191, 191, 249]}, "dispersion_cm-1": {"(ζ, 0, 0)": {"ζ = 0": [0, 0, 0, 87, 97, 101, 101, 140, 140, 143, 143, 149, 149, 164, 176, 176, 215, 231], "ζ = 1/8*": [17, 24, 36, 86, 95, 99, 101, 131, 131, 140, 150, 150, 150, 173, 175, 175, 212, 230], "ζ = 1/4*": [31, 46, 69, 85, 91, 92, 102, 121, 123, 126, 150, 154, 155, 171, 172, 185, 206, 226], "ζ = 3/8*": [39, 65, 81, 86, 90, 91, 105, 111, 113, 122, 151, 152, 157, 166, 171, 196, 198, 221], "ζ = 1/2": [40, 78, 78, 80, 92, 95, 104, 107, 108, 131, 143, 151, 156, 166, 171, 195, 202, 217]}, "(ζ, ζ, 0)": {"ζ = 0": [0, 0, 0, 87, 97, 101, 101, 140, 140, 143, 143, 149, 149, 164, 176, 176, 215, 231], "ζ = 1/6*": [36, 52, 74, 86, 90, 91, 101, 120, 120, 122, 151, 155, 156, 170, 171, 189, 203, 225], "ζ = 1/4*": [49, 72, 76, 84, 86, 87, 106, 110, 110, 126, 152, 153, 156, 165, 172, 192, 201, 218], "ζ = 1/3*": [63, 63, 79, 86, 86, 93, 93, 105, 112, 137, 152, 152, 157, 157, 181, 181, 210, 210], "ζ = 1/2": [40, 78, 78, 80, 92, 95, 104, 107, 108, 131, 143, 151, 156, 166, 171, 195, 202, 217]}, "(0, 0, ζ)": {"ζ = 0": [0, 0, 0, 87, 97, 101, 101, 140, 140, 143, 143, 149, 149, 164, 176, 176, 215, 231], "ζ = 1/8*": [29, 29, 44, 87, 98, 102, 102, 125, 125, 143, 143, 159, 164, 164, 174, 174, 223, 227], "ζ = 1/4": [54, 54, 78, 87, 102, 102, 106, 110, 110, 143, 143, 148, 169, 169, 178, 178, 214, 236], "ζ = 3/8*": [74, 74, 86, 87, 98, 98, 101, 101, 135, 138, 146, 146, 161, 161, 188, 188, 194, 246], "ζ = 1/2": [86, 88, 88, 88, 90, 90, 99, 99, 134, 152, 152, 154, 154, 165, 169, 191, 191, 249]}}, "density_of_states": {"bin_width_cm-1": 20, "percent_of_modes": [0, 1, 4, 8, 19, 14, 13, 13, 9, 8, 7, 4, 0]}, "mean_frequency_cm-1": 131, "mean_frequency_by_element_cm-1": {"Nd": 100, "Zn": 137}, "debye_temperature_of_the_mean_frequency_K": 252, "widest_gap_cm-1": 0, "zero_point_energy_meV_per_atom": 24.4, "vibrational_free_energy_meV_per_atom": {"50 K": 24, "100 K": 19, "200 K": -5, "298 K": -40, "600 K": -190, "1000 K": -450}, "vibrational_entropy_J_per_K_mol_atoms": {"50 K": 4.7, "100 K": 14.7, "200 K": 29.3, "298 K": 38.7, "600 K": 55.8, "1000 K": 68.5}, "isochoric_heat_capacity_J_per_K_mol_atoms": {"50 K": 9.8, "100 K": 18.5, "200 K": 23.0, "298 K": 24.0, "600 K": 24.7, "1000 K": 24.9}, "isochoric_specific_heat_at_298_K_J_per_g_K": 0.306, "mean_on_site_force_constant_N_per_m": {"Nd": 97, "Zn": 82}, "rms_displacement_along_one_axis_at_298_K_Å": {"Nd": 0.091, "Zn": 0.099}, "rms_displacement_along_one_axis_at_0_K_Å": {"Nd": 0.037, "Zn": 0.047}, "rms_displacement_by_axis_at_298_K_Å": {"Nd": {"c": 0.09, "perpendicular to c": 0.092}, "Zn": {"c": 0.085, "perpendicular to c": 0.105}}}, "ground_state": {"method": "r²SCAN", "program": "our DFT code", "energy_above_hull_meV_per_atom": 0, "magnetic_order_without_4f_moments": "none"}, "notes_on_the_results": {"notes": ["The zone's boundary is listed only where a wave doubles the cell. The softest mode there has 59% of its kinetic energy on Nd and 41% on Zn, and moves the atoms mostly perpendicular to c. Nd moves furthest.", "The spectrum has no gap wider than 6 cm⁻¹.", "The remaining notes are on the crystal's structure and ground state.", "Learned potentials relaxed some other structures of this formula and put them higher, and DFT didn't calculate them, so one may still be lower."]}, "run_times": {"this_property": ["Our DFT code, r²SCAN single point (6 atoms, 1,200 k-points): 25 s on 4 vCPUs (Intel Xeon).", "Our DFT code, r²SCAN single point, 20 runs: from 41 s (6 atoms, 1,200 k-points) to 4.7 min (24 atoms, 300 k-points) on 16 vCPUs, summing to 35 min.", "phonopy, phonon spectrum and thermal properties from given force constants (6 atoms): 3 s on 4 vCPUs (AMD EPYC).", "phonopy, phonon density of states from given force constants (6 atoms): 2 s on 4 vCPUs (AMD EPYC).", "phonopy, phonon dispersion from given force constants (6 atoms): 2 s on 4 vCPUs (AMD EPYC).", "Together these used 9.5 vCPU-hours."]}}